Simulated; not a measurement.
{"formula": "RbNa2CrO4", "space_group": "I-42m", "property": "electric field gradients and quadrupole couplings", "method": {"name": "r²SCAN+U (U = 1 eV on Cr)", "program": "dft", "known_error": "In our tests on 74 crystals, none a known magnet or with a U, 83 quadrupole couplings lay typically 10% from the measured ones, but small ones can be far off, and in four salts with nearly degenerate d orbitals Fe's Mössbauer splittings were mostly 1.6 to 3 times too large."}, "notes": ["The gradients are for atoms at rest. Vzz is the tensor's principal value of largest size. A coupling is the size of eQVzz/h, for the isotope's tabulated quadrupole moment Q (Stone, IAEA, INDC(NDS)-0833, 2021).", "The gradients are those of the magnetic state, whose order, uneven filling of the orbitals or slight distortion can give a site a gradient or an asymmetry that the structure's symmetry forbids. Where it makes a site's atoms differ, the largest is given. An NQR line leaves out the hyperfine field of that order, which would split it.", "The remaining notes are on the crystal's structure and ground state.", "r²SCAN+U can choose the wrong magnetic order, or give one to a crystal that really has none."], "caution": "Some of these results are doubtful; see the notes after them.", "structure": {"cell": {"a": 5.781, "c": 7.431}, "sites": [["Rb", "2a", 0, 0, 0], ["Na", "4d", 0, 0.5, 0.25], ["Cr", "2b", 0, 0, 0.5], ["O", "8i", 0.1685, 0.1685, 0.3647]], "relaxed_in": "r²SCAN+U (U = 1 eV on Cr)", "starting_structure": "a calculated one, made by putting other elements into a structure from the Materials Project or the Crystallography Open Database and relaxing it with the learned potential PET-OMat"}, "values": {"sites": {"Rb": {"Vzz_1e21_V_per_m2": -1.95, "asymmetry": 0.0, "isotope": "87Rb", "quadrupole_coupling_size_MHz": 6.29, "highest_NQR_line_MHz": 3.14}, "Na": {"Vzz_1e21_V_per_m2": 1.94, "asymmetry": 0.0, "Vzz_axis": "along c", "isotope": "23Na", "quadrupole_coupling_size_MHz": 4.87, "highest_NQR_line_MHz": 2.44}, "Cr": {"Vzz_1e21_V_per_m2": 9.68, "asymmetry": 0.0, "isotope": "53Cr", "quadrupole_coupling_size_MHz": 35.1, "highest_NQR_line_MHz": 17.6}, "O": {"Vzz_1e21_V_per_m2": -4.34, "asymmetry": 0.8, "isotope": "17O", "quadrupole_coupling_size_MHz": 2.69, "highest_NQR_line_MHz": 0.735}}}, "ground_state": {"method": "r²SCAN+U", "program": "dft", "energy_above_hull_meV_per_atom": 6, "magnetic_order": "antiferromagnetic"}, "notes_on_the_results": {"notes": ["Where the asymmetry is near 1, Vzz's sign and axis say little.", "The remaining notes are on the crystal's structure and ground state.", "The electrons with a U may settle in several states, and this is the lowest that a search found in this cell.", "In our tests on oxides of tetravalent or pentavalent Cr, so narrow a gap in r²SCAN with a U was typically a quarter of HSE06's. So it may be several times too narrow, though the only one that we could set against measurement was too wide."]}, "run_times": {"this_property": ["r²SCAN+U single point with electric field gradients (16 atoms, 150 k-points, spin-polarised): 2.1 min on 4 vCPUs (Intel Xeon)."]}}